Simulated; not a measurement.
{"material": "amorphous SiO₂/largely crystalline HfO₂ with an oxide layer of 75% Li and 25% Sc", "family": "dipole layers between amorphous silica and largely crystalline hafnia", "design": {"dopant": "Li", "codopant": "Sc", "share": 25}, "added_cations_1e14_per_cm2": {"Li": 5.44, "Sc": 1.81}, "method": "Learned potentials made this structure. NEP89 quenched the two films, and PET-MAD relaxed them, and then, with every mass set to 25 u, melted the middle of the stack at 5000 K, held it at 3200 K for 4.5 ps, cooled it to 1400 K in 9 ps and then to 100 K, and relaxed it. r²SCAN at 500 eV (PAW, Γ point, dipole correction) then relaxed it for up to 12 steps, towards 0.12 eV/Å. Atoms tagged 0 stayed where the potentials put them, and those tagged 2 moved as one body. The undoped stacks' and crystalline oxides' values were calculated beforehand in the DFT code, with the same PAW files. A threshold shift is the vacuum step of a blank, which is the same stack with a layer of HfO₂, less this stack's.", "check_against_measurements": "This method missed its check: for six elements, differences between mean shifts were 0.32 V off, where 0.25 was allowed and predicting no change gives 0.44. That supports a large change's direction, and not its size. The other quantities are unchecked. No measured shift was compared for Li. Measured with Sc alone, in other stacks: −0.05 V for a whole film of its oxide, with fixed charge taken out (Adachi et al., ECS Transactions 11(4), 157, 2007).", "limits": "There is no silicon channel, gate metal or fixed charge, and the layer was put at the interface by hand. The potentials have no explicit long-range electrostatics. PET-MAD's energies favour large dipoles more than r²SCAN's do, so it probably exaggerates differences between layers. The slab's free faces can set its gap. The melt's height is fixed by an assumed volume for each oxide, which the added thickness mostly repeats.", "note": "This is one small glass. Its step scatters from glass to glass by 0.6 to 1.2 V, depending on the layer, so only the mean of many is a prediction. A state's shares are as the DFT code divides it among the atoms, and another division would give other shares.", "zero_of_the_shifts": "The blank only adds HfO₂ to HfO₂, which should shift nothing, yet its vacuum step lies 0.26 ± 0.05 V from that of the stack with no layer, for an unknown cause. So the zero of these shifts is unsure by about that much, and those from the blank were mostly more negative than the measured ones.", "threshold_shift_of_all_cells_V": {"mean": -0.676, "standard_error": 0.066, "cells": 127, "mean_from_the_stack_with_no_layer": -0.414}, "r2SCAN": {"vacuum_step_hafnia_less_silica_eV": -1.643, "slab_gap_eV": 3.329, "highest_filled_state_shares": {"Si": 0.03, "O": 0.93, "Hf": 0.01, "Li": 0.03, "Sc": 0.0}, "lowest_empty_state_shares": {"Si": 0.0, "O": 0.4, "Hf": 0.6, "Li": 0.0, "Sc": 0.0}, "threshold_shift_V": 1.022, "largest_force_left_eV_per_angstrom": 0.111, "dopants": {"Li": {"effective_coordination_number": 3.14, "oxygen_bond_angstrom": 1.923, "share_of_its_oxygens_on_Si": 0.62, "share_of_its_oxygens_on_Hf": 0.62}, "Sc": {"effective_coordination_number": 4.7, "oxygen_bond_angstrom": 2.103, "share_of_its_oxygens_on_Si": 0.5, "share_of_its_oxygens_on_Hf": 0.5}}, "Si_O_Si_bridges": 41, "oxygens_on_one_Si": 14, "O_O_bonds": 0}, "structure_from_the_learned_potentials": {"cell_angstrom": [10.5, 10.5, 28.0], "elements": "Si O O Si Si O O O O Si O O O Si O Si O Si O O O O Si O Si Si Si Si O O Si O O O Si Si Si Si O O O O Si O O O Si O O O O O O O O Si O O O O O O O O O Si O Si O Si O Si O O O Hf O O Hf O Hf Hf Hf O O Hf Hf O Hf O O O Hf O Hf O O O O O Hf Hf O O Hf O Hf O O O O O O Hf Hf O O Hf O O O O O Hf O Hf O O O Hf O Hf O O O Hf Hf O O Hf O O O O Li Li O Sc O Li Li O Li O Li O Sc O", "tags": "01111010111010101101110001110011001101001000010100111111110111100010000121221121212121122221121111212221221111211112212212112222221221121211212111111111111111", "positions_angstrom": [[6.169, 8.598, 8.579], [5.296, 4.473, 15.352], [9.758, 3.193, 9.758], [9.29, 0.487, 11.808], [8.586, 4.437, 13.679], [3.147, 6.063, 6.82], [10.41, 5.603, 10.55], [7.966, 6.501, 6.077], [5.555, 8.051, 9.985], [6.472, 0.674, 13.338], [9.961, 5.004, 14.293], [3.481, 0.656, 8.24], [8.026, 3.322, 14.704], [1.668, 5.991, 7.51], [6.06, 7.493, 12.412], [1.436, 3.488, 6.211], [1.878, 7.011, 11.58], [9.688, 8.682, 13.571], [7.749, 8.847, 8.77], [8.25, 8.034, 13.905], [4.851, 1.233, 10.282], [2.997, 8.582, 13.322], [9.06, 3.06, 6.557], [9.16, 4.525, 7.201], [2.323, 1.757, 8.427], [10.105, 4.103, 11.054], [6.933, 7.087, 13.738], [0.883, 6.868, 10.298], [2.502, 4.258, 5.198], [5.231, 5.897, 5.42], [8.832, 7.839, 9.511], [8.873, 3.973, 12.119], [0.892, 1.212, 8.949], [1.892, 6.64, 8.99], [6.387, 6.92, 10.906], [1.329, 2.346, 12.652], [6.396, 6.218, 6.564], [1.964, 7.356, 13.197], [6.425, 4.864, 7.501], [9.197, 1.808, 7.59], [4.286, 1.414, 15.242], [5.918, 7.503, 7.42], [6.14, 3.351, 6.924], [2.119, 2.193, 6.875], [5.834, 2.175, 7.994], [2.891, 2.798, 9.522], [3.899, 4.96, 5.847], [5.918, 5.458, 10.675], [10.445, 3.09, 5.616], [4.702, 3.563, 6.175], [0.735, 9.02, 16.952], [7.768, 0.524, 12.345], [10.374, 8.141, 10.027], [0.986, 3.655, 11.754], [7.44, 5.574, 13.496], [3.691, 2.289, 10.913], [4.226, 3.598, 11.561], [9.204, 0.713, 10.186], [7.493, 2.953, 6.042], [2.425, 6.145, 14.236], [9.747, 9.467, 12.174], [6.965, 0.612, 14.901], [1.684, 2.905, 14.148], [9.209, 6.753, 8.408], [0.376, 6.528, 6.59], [5.028, 0.92, 8.658], [7.99, 7.205, 10.733], [9.854, 1.72, 9.072], [5.696, 10.062, 8.158], [9.309, 6.097, 6.96], [1.32, 4.409, 7.571], [0.498, 10.196, 15.871], [7.37, 10.209, 20.984], [5.24, 10.116, 13.269], [2.116, 2.474, 22.75], [5.62, 3.845, 21.275], [1.881, 0.278, 15.266], [9.242, 8.782, 19.194], [3.872, 6.429, 22.378], [2.158, 9.207, 19.204], [2.12, 3.844, 21.277], [7.352, 1.207, 18.538], [9.119, 9.095, 21.277], [3.625, 2.668, 17.768], [5.623, 5.283, 22.801], [4.266, 6.195, 15.527], [3.668, 4.672, 18.284], [7.368, 7.683, 20.793], [0.372, 6.43, 22.378], [0.367, 7.682, 20.793], [9.12, 7.725, 22.75], [5.63, 0.928, 19.43], [0.315, 10.082, 18.617], [5.622, 0.034, 22.8], [7.508, 4.545, 18.424], [7.378, 9.907, 17.533], [9.4, 4.469, 19.254], [4.028, 10.197, 17.483], [2.117, 7.724, 22.752], [1.708, 4.142, 19.106], [2.119, 9.094, 21.279], [7.372, 6.43, 22.377], [3.865, 7.682, 20.794], [9.362, 1.03, 19.169], [0.37, 1.181, 22.375], [0.37, 10.208, 20.987], [0.02, 2.625, 18.438], [0.258, 5.926, 17.098], [1.551, 1.24, 18.671], [10.429, 1.436, 12.532], [0.366, 2.432, 20.791], [5.915, 7.224, 14.95], [0.615, 3.222, 16.582], [0.648, 5.983, 18.983], [7.394, 8.185, 18.596], [9.12, 0.033, 22.801], [3.863, 2.432, 20.791], [6.043, 2.672, 15.162], [0.372, 4.959, 20.988], [2.121, 0.032, 22.801], [8.491, 2.925, 17.691], [5.617, 2.475, 22.746], [7.652, 6.384, 17.83], [0.985, 4.933, 15.525], [2.123, 5.282, 22.802], [3.87, 1.181, 22.376], [9.117, 2.475, 22.746], [3.87, 4.958, 20.987], [5.618, 7.725, 22.749], [9.12, 3.846, 21.275], [6.0, 2.224, 13.169], [7.371, 1.182, 22.374], [3.869, 10.208, 20.987], [5.513, 8.553, 19.108], [3.591, 8.14, 16.071], [5.619, 9.096, 21.276], [3.736, 1.028, 18.883], [7.366, 2.434, 20.79], [10.177, 0.768, 16.802], [3.709, 8.205, 18.105], [9.121, 5.284, 22.801], [2.875, 4.742, 16.399], [7.371, 4.961, 20.985], [2.494, 6.518, 18.747], [5.988, 3.861, 11.897], [4.606, 8.856, 12.114], [4.665, 6.306, 17.527], [2.627, 2.21, 15.846], [2.567, 1.553, 11.903], [8.198, 10.136, 15.774], [9.254, 2.465, 15.873], [9.868, 9.775, 14.774], [4.177, 4.985, 10.431], [6.325, 2.018, 17.056], [5.723, 0.268, 16.526], [5.644, 4.19, 19.112], [3.717, 9.847, 14.746], [0.427, 7.666, 13.666]]}, "structure_after_r2SCAN": {"cell_angstrom": [10.5, 10.5, 28.0], "elements": "Si O O Si Si O O O O Si O O O Si O Si O Si O O O O Si O Si Si Si Si O O Si O O O Si Si Si Si O O O O Si O O O Si O O O O O O O O Si O O O O O O O O O Si O Si O Si O Si O O O Hf O O Hf O Hf Hf Hf O O Hf Hf O Hf O O O Hf O Hf O O O O O Hf Hf O O Hf O Hf O O O O O O Hf Hf O O Hf O O O O O Hf O Hf O O O Hf O Hf O O O Hf Hf O O Hf O O O O Li Li O Sc O Li Li O Li O Li O Sc O", "tags": "01111010111010101101110001110011001101001000010100111111110111100010000121221121212121122221121111212221221111211112212212112222221221121211212111111111111111", "positions_angstrom": [[6.169, 8.598, 8.579], [5.421, 4.671, 15.211], [9.778, 3.215, 9.718], [9.403, 0.537, 11.786], [8.708, 4.579, 13.594], [3.147, 6.063, 6.82], [10.428, 5.675, 10.533], [7.966, 6.501, 6.077], [5.571, 8.082, 10.001], [6.582, 0.798, 13.263], [10.098, 5.154, 14.159], [3.481, 0.656, 8.24], [8.159, 3.483, 14.641], [1.668, 5.991, 7.51], [6.121, 7.593, 12.417], [1.436, 3.488, 6.211], [1.895, 7.146, 11.527], [9.838, 8.805, 13.524], [7.749, 8.847, 8.77], [8.39, 8.181, 13.825], [4.87, 1.244, 10.274], [3.108, 8.757, 13.198], [9.06, 3.06, 6.557], [9.16, 4.525, 7.201], [2.323, 1.757, 8.427], [10.155, 4.155, 10.981], [7.074, 7.235, 13.703], [0.892, 6.94, 10.268], [2.502, 4.258, 5.198], [5.231, 5.897, 5.42], [8.848, 7.859, 9.492], [8.939, 4.045, 12.059], [0.892, 1.212, 8.949], [1.892, 6.64, 8.99], [6.429, 6.976, 10.926], [1.398, 2.444, 12.585], [6.396, 6.218, 6.564], [2.084, 7.529, 13.111], [6.425, 4.864, 7.501], [9.197, 1.808, 7.59], [4.391, 1.63, 15.087], [5.918, 7.503, 7.42], [6.14, 3.351, 6.924], [2.119, 2.193, 6.875], [5.834, 2.175, 7.994], [2.918, 2.812, 9.492], [3.899, 4.96, 5.847], [5.952, 5.517, 10.688], [10.445, 3.09, 5.616], [4.702, 3.563, 6.175], [0.891, 9.229, 16.824], [7.898, 0.514, 12.347], [10.387, 8.202, 9.962], [1.06, 3.712, 11.636], [7.58, 5.732, 13.436], [3.728, 2.325, 10.878], [4.274, 3.636, 11.514], [9.216, 0.724, 10.175], [7.493, 2.953, 6.042], [2.604, 6.303, 14.089], [9.953, 9.542, 12.11], [7.026, 0.767, 14.833], [1.768, 3.068, 14.048], [9.209, 6.753, 8.408], [0.376, 6.528, 6.59], [5.028, 0.92, 8.658], [8.029, 7.252, 10.742], [9.854, 1.72, 9.072], [5.696, 10.062, 8.158], [9.309, 6.097, 6.96], [1.32, 4.409, 7.571], [0.63, 10.388, 15.734], [7.548, 10.493, 20.808], [5.338, 10.268, 13.163], [2.294, 2.758, 22.574], [5.798, 4.129, 21.098], [2.003, 0.465, 15.115], [9.41, 9.038, 19.029], [4.05, 6.713, 22.201], [2.351, 9.484, 19.039], [2.298, 4.128, 21.1], [7.529, 1.446, 18.398], [9.297, 9.379, 21.101], [3.8, 2.904, 17.616], [5.801, 5.567, 22.624], [4.421, 6.406, 15.391], [3.829, 4.908, 18.131], [7.546, 7.967, 20.617], [0.55, 6.714, 22.201], [0.545, 7.966, 20.616], [9.298, 8.009, 22.574], [5.805, 1.164, 19.305], [0.489, 10.335, 18.465], [5.8, 0.318, 22.624], [7.681, 4.775, 18.221], [7.552, 10.153, 17.402], [9.572, 4.735, 19.077], [4.198, 10.443, 17.315], [2.295, 8.008, 22.576], [1.871, 4.394, 18.939], [2.297, 9.378, 21.102], [7.55, 6.714, 22.2], [4.043, 7.966, 20.618], [9.545, 1.281, 19.031], [0.548, 1.465, 22.198], [0.548, 10.492, 20.81], [0.205, 2.882, 18.304], [0.423, 6.158, 16.91], [1.729, 1.495, 18.504], [10.497, 1.538, 12.497], [0.544, 2.716, 20.614], [6.122, 7.419, 14.96], [0.8, 3.453, 16.456], [0.805, 6.237, 18.788], [7.567, 8.42, 18.429], [9.298, 0.317, 22.624], [4.041, 2.716, 20.615], [6.161, 2.865, 15.027], [0.55, 5.243, 20.811], [2.299, 0.316, 22.625], [8.676, 3.151, 17.542], [5.795, 2.759, 22.57], [7.864, 6.622, 17.681], [1.145, 5.135, 15.361], [2.301, 5.566, 22.626], [4.048, 1.465, 22.199], [9.295, 2.759, 22.57], [4.048, 5.242, 20.811], [5.796, 8.008, 22.572], [9.298, 4.13, 21.098], [6.189, 2.36, 13.038], [7.549, 1.465, 22.197], [4.047, 10.492, 20.811], [5.692, 8.797, 18.939], [3.716, 8.35, 15.924], [5.797, 9.38, 21.1], [3.92, 1.27, 18.725], [7.543, 2.718, 20.614], [10.347, 0.99, 16.658], [3.879, 8.438, 17.945], [9.299, 5.568, 22.624], [3.024, 4.996, 16.277], [7.549, 5.245, 20.808], [2.647, 6.775, 18.591], [6.062, 3.883, 11.762], [4.712, 8.998, 12.012], [4.832, 6.542, 17.391], [2.737, 2.391, 15.736], [2.619, 1.598, 11.88], [8.308, 10.308, 15.635], [9.443, 2.66, 15.766], [9.972, 9.952, 14.679], [4.21, 5.053, 10.43], [6.485, 2.261, 16.932], [5.883, 0.484, 16.417], [5.826, 4.448, 18.945], [3.843, 10.05, 14.619], [0.582, 7.807, 13.706]]}, "run_times": ["melt and quench of 2 cells with the learned potential PET-MAD, 64 runs (158 atoms): 2,094 to 6,253 s each on 4 vCPUs (AMD EPYC, Intel Xeon).", "r²SCAN relaxation, 127 runs (158 atoms): 86 to 1,004 s each on 16 vCPUs (AMD EPYC, Intel Xeon).", "HSE06 single point, 4 runs (158 atoms): 359 to 595 s each on 16 vCPUs (AMD EPYC, Intel Xeon)."]}